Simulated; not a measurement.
{"formula": "CaMg(AsO4)F", "space_group": "C2/c", "property": "point defect", "of": {"defect": "Li on Ca's site"}, "method": {"name": "r²SCAN supercell at one k-point, searched from several starting structures in PBEsol, corrected for its size, and set against HSE06's band edges", "program": "VASP 6.6.1, with our DFT code for the band edges and the permittivity, and pydefect 0.10.1 for the correction", "known_error": "Twenty-four acceptors' levels were 0.26 eV from measured ones on average, and mostly too deep; formation energies were 0.5 eV off for Schottky and Frenkel pairs, nearly all in halides, and a like calculation of neutral oxygen vacancies was 0.8 eV off."}, "notes": ["Charges from +3 to −1 were calculated, in a supercell of 80 atoms whose images lie 10.0 Å apart. There, at one mean-value k-point, away from Γ, VASP relaxed 19 defect structures with PBEsol, and then, with r²SCAN, the best at each charge that the defect held. A relaxation stops, often at its first step in the second functional, once it is predicted to gain under 4 meV more in the first or 8 meV in the second, and that gain is counted. One that runs out of steps may have up to 50 meV left. The size correction (after Kumagai and Oba) uses a static permittivity of 7.9 to 15.1 by axis.", "Only the nearest neighbours are listed, so longer bonds may be left out.", "The remaining notes are on the crystal's structure and ground state.", "The gap in r²SCAN is typically 20 to 30% too narrow, by our tests."], "caution": "Some of these results are doubtful; see the notes after them.", "values": {"stable_charges": null, "transition_levels": null, "formation_energy_with_fermi_level_at_valence_band_top_eV": null, "formation_energy_with_fermi_level_in_mid_gap_eV": null}, "structure": {"cell": {"a": 6.698, "b": 8.944, "c": 7.066, "beta": 113.42}, "sites": [["Ca", "4e", 0, 0.3322, 0.25], ["Mg", "4a", 0, 0, 0], ["As", "4e", 0, 0.6787, 0.25], ["O", "8f", 0.1133, 0.2152, 0.6203], ["O", "8f", 0.179, 0.438, 0.9231], ["F", "4e", 0, 0.0818, 0.25]], "relaxed_in": "r²SCAN", "starting_structure": "a calculated one from the Materials Project"}, "ground_state": {"method": "r²SCAN", "program": "our DFT code", "energy_above_hull_meV_per_atom": 0, "magnetic_order": "none"}, "notes_on_the_results": {"notes": ["The band edges are HSE06's, by our DFT code, 6.3 eV apart. Aligned by the mean electrostatic potential, HSE06's valence-band top lies 0.83 eV below r²SCAN's, and its conduction-band bottom 0.39 eV above r²SCAN's, whose gap is 5.10 eV with the supercell's settings. Unless it is said below, a deep level stays put while those edges move, so its depth changes by that edge's shift.", "The defect's levels aren't settled, since at a charge of +3 and +2 the whole cell rearranged. Started from the same rearrangement, the perfect supercell gains nothing that matters in PBEsol, so the rearrangement is the defect's own, and reaches too far for this cell.", "The study goes on without counting those runs of the defect, so none of the numbers below is settled. That leaves no calculated state at a charge of +3 and +2, though one there may be stable. It may lie far lower, so any formation energy below may be far too high, and any charge beyond those that were calculated is a guess. As the Fermi level rises through the gap, the defect's charge goes from 0 to −1. (0/−1) lies 1.91 eV above the valence-band top and 4.40 eV below the conduction-band bottom: its hole traps itself on a single O (one with 1 As, 1 Ca and 1 Mg neighbours). That comes from the closed shell's own orbital, counted from the band edge, which avoids the self-interaction that spreads such a carrier. This level moves with that edge, so HSE06's shift is no part of its depth. A missing state could only deepen the acceptor level.", "At a charge of −1, it has 1 F at 1.89 Å and 4 O at 2.29 to 2.62 Å, where Ca had 1 F at 2.24 Å and 6 O at 2.42 to 2.63 Å (of which 2 O are now 2.91 to 3.11 Å away), and lies 0.4 Å off the site. At a charge of 0 the defect has the trapped hole. 76% of its orbital is on one O, with 14% on another O nearby. The first O's bond to As, of 1.69 Å, lengthens by 0.07 Å, its bond to Mg, of 2.06 Å, lengthens by 0.10 Å, and its bond to Ca, of 2.73 Å, lengthens by 0.50 Å. The O moves 0.24 Å relative to those neighbours.", "Formation energy, not settled: 0.41 eV with the Fermi level in mid-gap (1.66 eV at the valence-band top and −2.75 eV at the conduction-band bottom), under the conditions of growth that favour the defect most, with chemical potentials, counted from the elements at 0 K, of −3.46 eV for Li and −7.00 eV for Ca, in equilibrium with O₂ gas at 1000 K and 1 bar, solid Mg₂(AsO₄)F (structure by analogy), solid MgF₂ from the Materials Project, solid CaAs₂O₆ from the Materials Project and solid Li₃AsO₄ from the Materials Project. Where the energy is below zero, the defect would form until it had moved the Fermi level.", "At a charge of 0 the defect can capture an electron from the conduction-band bottom, which frees 4.40 eV. Its luminescence isn't settled, since its levels aren't, so these numbers are only for information. The atoms then move, by 4.1 amu^½ Å in mass-weighted distance, and give 1.47 eV to phonons, so the emission peaks at 2.94 eV. Of that relaxation, 0.51 eV is the correction for the cell's size, mostly for the ions' polarisation beyond it. The motion and its forces are only those within the cell. By the forces that set off that motion, the phonons' mean energy is 63 meV, and so the Huang–Rhys factor is 23. That makes the band 0.72 eV wide at half its height in the cold, and 0.78 eV at 300 K. The two states' parabolas cross 1.5 eV up, which is the classical barrier to capture without light. Any error in HSE06's gap passes into these energies.", "At a charge of +3 and +2 at least one starting structure didn't settle, or rearranged the whole cell, and is left out.", "These further numbers aren't settled. States at a charge of +3 and +2 aren't counted, since the whole cell rearranged. If they are counted, then by r²SCAN's own states, at +3, +2, +1, 0 and −1, without the trapped one, (+3/−1) lies 0.85 eV above the valence-band top, and the uncounted state at a charge of +2 misses being stable by 0.11 eV.", "The remaining notes are on the crystal's structure and ground state.", "The crystal's relaxation began in space group Cc with 16 atoms in the primitive cell, and ended within 0.03 Å of the higher symmetry of space group C2/c."]}, "run_times": {"this_property": ["Our DFT code, r²SCAN single point (16 atoms, 48 k-points): 9 s on 4 vCPUs (AMD EPYC).", "Our DFT code, HSE06 single point (16 atoms, 30 k-points): 26 s on 16 vCPUs (AMD EPYC).", "Our DFT code, r²SCAN single point with band energies (16 atoms, 120 k-points, bands at 4 k-points): 17 s on 4 vCPUs (AMD EPYC).", "Our DFT code, r²SCAN DFPT Γ-point phonons, permittivity and Born charges with their ground state (16 atoms, 48 k-points, further k-points of its own for the field's response): 34 s on 16 vCPUs (AMD EPYC).", "pydefect, finite-size charge corrections, 39 runs: 2 to 5 s each on 4 vCPUs (AMD EPYC), summing to 1.8 min.", "Its runs, timed or not, include those on the perfect crystal, and any on an element, but not those behind its hull of competing phases."]}}